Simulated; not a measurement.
{"formula": "Ba2AgUO6", "space_group": "C2/m", "property": "altermagnetism and spin splitting", "method": {"name": "r²SCAN", "program": "dft", "known_error": "Its classing of a given order agreed with a second analysis for all 137 antiferromagnets in our tests, so it is as sure as the calculated order and structure."}, "notes": ["In the calculated order, spins are opposed in all of the Ag–Ag pairs at 5.90 Å and in none at 6.02 Å. The real crystal's pattern can be another.", "The values leave out spin–orbit coupling.", "The remaining notes are on the crystal's structure and ground state.", "r²SCAN can choose the wrong magnetic order, or give one to a crystal that really has none."], "caution": "The crystal's structure or ground state is in some doubt; see the notes after the results.", "values": {"is_altermagnet": false, "largest_spin_moment_within_a_sphere_μB": 0.39}, "structure": {"cell": {"a": 10.867, "b": 5.898, "c": 6.018, "beta": 122.76}, "sites": [["Ag", "2a", 0, 0, 0], ["Ba", "4i", 0.2538, 0, 0.7692], ["U", "2d", 0, 0.5, 0.5], ["O", "4i", 0.2859, 0, 0.3609], ["O", "8j", 0.0425, 0.2536, 0.7879]], "relaxed_in": "r²SCAN", "starting_structure": "a calculated one from the Alexandria database"}, "ground_state": {"method": "r²SCAN", "program": "dft", "energy_above_hull_meV_per_atom": 29, "magnetic_order": "antiferromagnetic"}, "notes_on_the_results": {"notes": ["It isn't an altermagnet, since a translation takes one spin's atoms to the other's, which makes the two spins' bands the same at every k-point. None of the orders that were searched is one.", "The remaining notes are on the crystal's structure and ground state.", "Without a U, the gap in r²SCAN of a compound with moments on an open d shell can be several times too narrow."]}}